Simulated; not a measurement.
{"series": "Core levels after adsorption of compounds of Hf on bare InP(110)", "what_changes": "the ligands", "about": "These values are gathered from the members' own records, and the series may have further members that aren't given here. A pair of members is compared in the methods that have both. The methods disagree on it if two put it in opposite orders, each by more than any stated margin, and it's otherwise too close to tell if one is within that margin. Signs are counted likewise. A percentage is null where the mean size is within the margin. Agreement between methods doesn't show that they're right.", "quantities": [{"quantity": "Hf 4f7/2 binding energy from the clean face's vacuum level, in eV", "methods_and_checks": ["Plane-wave PAW DFT in VASP 6.6.1, as the difference of total energies with and without a core hole, corrected on a surface for the hole's periodic images. Each functional takes the same structure, which r²SCAN+rVV10 in our DFT code relaxed, mostly from a learned potential's proposal. Each element's binding energies are tied to one measured line, so the functionals' agreement on their size shows little, and it's their changes between members that test them. The runs have a frozen core, and on our test molecules r²SCAN's 2p shifts of Al, Si, P and S were on average 6 to 7% larger than all-electron PySCF's, by up to 0.6 eV, and some metals' were off by as large a share or more. A small shift whose initial- and final-state parts nearly cancel can be off by a larger one. A member with unlike atoms of an element gives the sort that its note names. Unless the quantity names an element, that atom can be of another element from one member to the next, as the one that binds comes first. Outside metals each face has its own zero, its vacuum level, so a change of binding energy between faces includes that of their potentials, and spectra wouldn't show it as it stands. Members can differ in their site and coverage, and their own records have the known errors."], "members": [{"member": "HfCl4", "note": "4f7/2 of Hf in HfCl4, bonded to 4 Cl, and to P of the surface; its own record has a doubt; its sort is unchecked against measurements. Its energy was slow to settle, probably as electrons drifted into a level that the hole pulls down, so every functional's value may include some or all of that transfer.", "r²SCAN": 21.84, "HSE06": 21.86, "PBEsol": 21.41}, {"member": "Hf(NMe2)4", "note": "4f7/2 of Hf in Hf(NMe2)4, bonded to 4 N, and to P of the surface; its sort is unchecked against measurements", "r²SCAN": 20.78, "HSE06": 20.75, "PBEsol": 20.45}, {"member": "HfCp(NMe2)3", "note": "4f7/2 of Hf in HfCp(NMe2)3, bonded to 3 N and 5 C; its sort is unchecked against measurements", "r²SCAN": 21.12, "HSE06": 21.03, "PBEsol": 20.82}], "agreement": {"margin": 0.1, "all methods": {"on_each_member's_sign": {"agree": 3, "disagree": 0}, "on_each_pair's_order": {"agree": 3, "disagree": 0}}, "HSE06 against r²SCAN": {"on_each_member's_sign": {"agree": 3, "disagree": 0}, "on_each_pair's_order": {"agree": 3, "disagree": 0}, "mean_difference": -0.0333, "mean_absolute_difference_as_percent_of_the_mean_size": 0.2, "mean_absolute_difference_in_changes_between_members_as_percent_of_their_mean_size": 10.4}, "PBEsol against r²SCAN": {"on_each_member's_sign": {"agree": 3, "disagree": 0}, "on_each_pair's_order": {"agree": 3, "disagree": 0}, "mean_difference": -0.353, "mean_absolute_difference_as_percent_of_the_mean_size": 1.7, "mean_absolute_difference_in_changes_between_members_as_percent_of_their_mean_size": 12.3}}}, {"quantity": "shift of the named atom's line from the free molecule's, in eV", "methods_and_checks": ["Plane-wave PAW DFT in VASP 6.6.1, as the difference of total energies with and without a core hole, corrected on a surface for the hole's periodic images. Each functional takes the same structure, which r²SCAN+rVV10 in our DFT code relaxed, mostly from a learned potential's proposal. Each element's binding energies are tied to one measured line, so the functionals' agreement on their size shows little, and it's their changes between members that test them. The runs have a frozen core, and on our test molecules r²SCAN's 2p shifts of Al, Si, P and S were on average 6 to 7% larger than all-electron PySCF's, by up to 0.6 eV, and some metals' were off by as large a share or more. A small shift whose initial- and final-state parts nearly cancel can be off by a larger one. A member with unlike atoms of an element gives the sort that its note names. Unless the quantity names an element, that atom can be of another element from one member to the next, as the one that binds comes first. Outside metals each face has its own zero, its vacuum level, so a change of binding energy between faces includes that of their potentials, and spectra wouldn't show it as it stands. Members can differ in their site and coverage, and their own records have the known errors."], "members": [{"member": "HfCl4", "note": "4f7/2 of Hf in HfCl4, bonded to 4 Cl, and to P of the surface; counted from free HfCl4's Hf bonded to 4 Cl; its own record has a doubt; its sort is unchecked against measurements. Its energy was slow to settle, probably as electrons drifted into a level that the hole pulls down, so every functional's value may include some or all of that transfer.", "r²SCAN": -2.42, "HSE06": -2.4, "PBEsol": -2.48}, {"member": "Hf(NMe2)4", "note": "4f7/2 of Hf in Hf(NMe2)4, bonded to 4 N, and to P of the surface; counted from free Hf(NMe2)4's Hf bonded to 4 N; its sort is unchecked against measurements", "r²SCAN": 0.59, "HSE06": 0.56, "PBEsol": 0.53}, {"member": "HfCp(NMe2)3", "note": "4f7/2 of Hf in HfCp(NMe2)3, bonded to 3 N and 5 C; counted from free HfCp(NMe2)3's Hf bonded to 3 N and 5 C; its sort is unchecked against measurements", "r²SCAN": 0.67, "HSE06": 0.64, "PBEsol": 0.65}], "agreement": {"margin": 0.1, "all methods": {"on_each_member's_sign": {"agree": 3, "disagree": 0}, "on_each_pair's_order": {"agree": 2, "disagree": 0, "too_close_to_tell": 1}}, "HSE06 against r²SCAN": {"on_each_member's_sign": {"agree": 3, "disagree": 0}, "on_each_pair's_order": {"agree": 2, "disagree": 0, "too_close_to_tell": 1}, "mean_difference": -0.0133, "mean_absolute_difference_as_percent_of_the_mean_size": 2.2, "mean_absolute_difference_in_changes_between_members_as_percent_of_their_mean_size": 1.6}, "PBEsol against r²SCAN": {"on_each_member's_sign": {"agree": 3, "disagree": 0}, "on_each_pair's_order": {"agree": 2, "disagree": 0, "too_close_to_tell": 1}, "mean_difference": -0.0467, "mean_absolute_difference_as_percent_of_the_mean_size": 3.8, "mean_absolute_difference_in_changes_between_members_as_percent_of_their_mean_size": 1.3}}}, {"quantity": "shift from the substrate's own line, of a surface atom that the species has changed, in eV", "methods_and_checks": ["Plane-wave PAW DFT in VASP 6.6.1, as the difference of total energies with and without a core hole, corrected on a surface for the hole's periodic images. Each functional takes the same structure, which r²SCAN+rVV10 in our DFT code relaxed, mostly from a learned potential's proposal. Each element's binding energies are tied to one measured line, so the functionals' agreement on their size shows little, and it's their changes between members that test them. The runs have a frozen core, and on our test molecules r²SCAN's 2p shifts of Al, Si, P and S were on average 6 to 7% larger than all-electron PySCF's, by up to 0.6 eV, and some metals' were off by as large a share or more. A small shift whose initial- and final-state parts nearly cancel can be off by a larger one. A member with unlike atoms of an element gives the sort that its note names. Unless the quantity names an element, that atom can be of another element from one member to the next, as the one that binds comes first. Outside metals each face has its own zero, its vacuum level, so a change of binding energy between faces includes that of their potentials, and spectra wouldn't show it as it stands. Members can differ in their site and coverage, and their own records have the known errors."], "members": [{"member": "HfCl4", "note": "3d5/2 of surface In bonded to 3 P, and to Cl of the species; its sort is unchecked against measurements", "r²SCAN": 0.07, "HSE06": 0.07, "PBEsol": 0.04}, {"member": "Hf(NMe2)4", "note": "3d5/2 of surface In bonded to 3 P, and to N of the species; its sort is unchecked against measurements", "r²SCAN": -0.07, "HSE06": -0.05, "PBEsol": -0.08}, {"member": "HfCp(NMe2)3", "note": "3d5/2 of surface In bonded to 3 P, and to N of the species; its sort is unchecked against measurements", "r²SCAN": -0.1, "HSE06": -0.08, "PBEsol": -0.11}], "agreement": {"margin": 0.1, "all methods": {"on_each_member's_sign": {"agree": 0, "disagree": 0, "too_close_to_tell": 3}, "on_each_pair's_order": {"agree": 2, "disagree": 0, "too_close_to_tell": 1}}, "HSE06 against r²SCAN": {"on_each_member's_sign": {"agree": 0, "disagree": 0, "too_close_to_tell": 3}, "on_each_pair's_order": {"agree": 2, "disagree": 0, "too_close_to_tell": 1}, "mean_difference": 0.0133, "mean_absolute_difference_as_percent_of_the_mean_size": null, "mean_absolute_difference_in_changes_between_members_as_percent_of_their_mean_size": 11.8}, "PBEsol against r²SCAN": {"on_each_member's_sign": {"agree": 0, "disagree": 0, "too_close_to_tell": 3}, "on_each_pair's_order": {"agree": 2, "disagree": 0, "too_close_to_tell": 1}, "mean_difference": -0.0167, "mean_absolute_difference_as_percent_of_the_mean_size": null, "mean_absolute_difference_in_changes_between_members_as_percent_of_their_mean_size": 11.8}}}, {"quantity": "N 1s binding energy from the clean face's vacuum level, in eV", "methods_and_checks": ["Plane-wave PAW DFT in VASP 6.6.1, as the difference of total energies with and without a core hole, corrected on a surface for the hole's periodic images. Each functional takes the same structure, which r²SCAN+rVV10 in our DFT code relaxed, mostly from a learned potential's proposal. Each element's binding energies are tied to one measured line, so the functionals' agreement on their size shows little, and it's their changes between members that test them. The runs have a frozen core, and on our test molecules r²SCAN's 2p shifts of Al, Si, P and S were on average 6 to 7% larger than all-electron PySCF's, by up to 0.6 eV, and some metals' were off by as large a share or more. A small shift whose initial- and final-state parts nearly cancel can be off by a larger one. A member with unlike atoms of an element gives the sort that its note names. Unless the quantity names an element, that atom can be of another element from one member to the next, as the one that binds comes first. Outside metals each face has its own zero, its vacuum level, so a change of binding energy between faces includes that of their potentials, and spectra wouldn't show it as it stands. Members can differ in their site and coverage, and their own records have the known errors."], "members": [{"member": "Hf(NMe2)4", "note": "1s of N in Hf(NMe2)4, bonded to 2 C and Hf, and to In of the surface; its sort is unchecked against measurements", "r²SCAN": 403.37, "HSE06": 403.41, "PBEsol": 403.51}, {"member": "HfCp(NMe2)3", "note": "1s of N in HfCp(NMe2)3, bonded to 2 C and Hf, and to In of the surface; its sort is unchecked against measurements", "r²SCAN": 403.3, "HSE06": 403.35, "PBEsol": 403.44}], "agreement": {"margin": 0.1, "all methods": {"on_each_member's_sign": {"agree": 2, "disagree": 0}, "on_each_pair's_order": {"agree": 0, "disagree": 0, "too_close_to_tell": 1}}, "HSE06 against r²SCAN": {"on_each_member's_sign": {"agree": 2, "disagree": 0}, "on_each_pair's_order": {"agree": 0, "disagree": 0, "too_close_to_tell": 1}, "mean_difference": 0.045, "mean_absolute_difference_as_percent_of_the_mean_size": 0.0, "mean_absolute_difference_in_changes_between_members_as_percent_of_their_mean_size": null}, "PBEsol against r²SCAN": {"on_each_member's_sign": {"agree": 2, "disagree": 0}, "on_each_pair's_order": {"agree": 0, "disagree": 0, "too_close_to_tell": 1}, "mean_difference": 0.14, "mean_absolute_difference_as_percent_of_the_mean_size": 0.0, "mean_absolute_difference_in_changes_between_members_as_percent_of_their_mean_size": null}}}, {"quantity": "C 1s binding energy from the clean face's vacuum level, in eV", "methods_and_checks": ["Plane-wave PAW DFT in VASP 6.6.1, as the difference of total energies with and without a core hole, corrected on a surface for the hole's periodic images. Each functional takes the same structure, which r²SCAN+rVV10 in our DFT code relaxed, mostly from a learned potential's proposal. Each element's binding energies are tied to one measured line, so the functionals' agreement on their size shows little, and it's their changes between members that test them. The runs have a frozen core, and on our test molecules r²SCAN's 2p shifts of Al, Si, P and S were on average 6 to 7% larger than all-electron PySCF's, by up to 0.6 eV, and some metals' were off by as large a share or more. A small shift whose initial- and final-state parts nearly cancel can be off by a larger one. A member with unlike atoms of an element gives the sort that its note names. Unless the quantity names an element, that atom can be of another element from one member to the next, as the one that binds comes first. Outside metals each face has its own zero, its vacuum level, so a change of binding energy between faces includes that of their potentials, and spectra wouldn't show it as it stands. Members can differ in their site and coverage, and their own records have the known errors."], "members": [{"member": "Hf(NMe2)4", "note": "1s of C in Hf(NMe2)4, bonded to 3 H and N; its sort is unchecked against measurements", "r²SCAN": 290.4, "HSE06": 290.39, "PBEsol": 290.33}, {"member": "HfCp(NMe2)3", "note": "1s of C in HfCp(NMe2)3, bonded to 3 H and N; its sort is unchecked against measurements", "r²SCAN": 291.15, "HSE06": 291.11, "PBEsol": 291.11}], "agreement": {"margin": 0.1, "all methods": {"on_each_member's_sign": {"agree": 2, "disagree": 0}, "on_each_pair's_order": {"agree": 1, "disagree": 0}}, "HSE06 against r²SCAN": {"on_each_member's_sign": {"agree": 2, "disagree": 0}, "on_each_pair's_order": {"agree": 1, "disagree": 0}, "mean_difference": -0.025, "mean_absolute_difference_as_percent_of_the_mean_size": 0.0, "mean_absolute_difference_in_changes_between_members_as_percent_of_their_mean_size": 4.0}, "PBEsol against r²SCAN": {"on_each_member's_sign": {"agree": 2, "disagree": 0}, "on_each_pair's_order": {"agree": 1, "disagree": 0}, "mean_difference": -0.055, "mean_absolute_difference_as_percent_of_the_mean_size": 0.0, "mean_absolute_difference_in_changes_between_members_as_percent_of_their_mean_size": 4.0}}}]}